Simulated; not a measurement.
{"formula": "CaHf2Pt2", "space_group": "I4/mmm", "property": "orbital make-up of the electronic states", "method": {"name": "r²SCAN, with Löwdin's projections of the states", "program": "our DFT code", "known_error": "In our tests on 61 crystals, our DFT code and VASP agreed within 0.05 eV on a centre and 1 point on a share nine times in ten, but another choice of orbitals often changes a share by 10 to 60% of itself, and typically moves a centre by 0.1 eV, or by 0.3 for an early metal's d and 0.7 for a metal's p."}, "notes": ["Our DFT code projects the states on free atoms' orbitals, made orthogonal by Löwdin's method, and our own script averages over energy, so counts and shares are approximate.", "A shell's centre is the mean energy of the middle 80% of its filled states, over all its element's atoms, and its marks are the means around their 10% and 90% points. Its count includes its share of the bonds, so a formally empty shell has one too.", "Energies are from the Fermi level, and states are counted down to −12 eV, or −17 for Hf 5d. A shell may have gaps between its marks, so its centre is a mean and needn't be a level. Weight in a distant band can pull a mark far out, and the centre too.", "Densities of states are of both spins, and are converged to about 5%, except beside narrow peaks and in dips. Those at the Fermi level are averaged over about 0.1 eV, so beside a steep edge they take in its tail.", "The rest of the states lies in shells that aren't named, such as most elements' outer s, or in no orbital, as between the atoms. Most metals' empty p shells aren't projected on, so their neighbours' counts and shares take in part of that weight.", "The empty d shell of Ca is projected on for the shares, and not for the counts.", "The d shell of Ca is wide enough to take in part of the neighbours' states, so its weight at the Fermi level can be too high.", "These states are calculated without spin–orbit coupling, which would split Hf 5d and Pt 5d."], "structure": {"cell": {"a": 4.581, "c": 10.774}, "sites": [["Ca", "2a", 0, 0, 0], ["Hf", "4d", 0, 0.5, 0.25], ["Pt", "4e", 0, 0, 0.3778]], "relaxed_in": "r²SCAN", "starting_structure": "a calculated one from the Alexandria database"}, "values": {"filled_shells": {"Hf 5d": {"electrons_per_atom": 3.1, "centre_eV": -2.71, "lower_mark_eV": -5.1, "upper_mark_eV": -0.5}, "Pt 5d": {"electrons_per_atom": 8.8, "centre_eV": -4.43, "lower_mark_eV": -5.3, "upper_mark_eV": -3.2}}, "states_at_the_fermi_level_per_eV_per_atom": 0.37, "mean_states_per_eV_per_atom_in_ranges_from_the_fermi_level": {"−1.5 to 0 eV": 0.52, "−0.3 to 0 eV": 0.34, "0 to 0.3 eV": 0.66, "0 to 1.5 eV": 0.86}, "shares_at_the_fermi_level_percent": {"Hf 5d": 44, "Ca 3d": 17, "Pt 5d": 9, "the rest": 30}, "states_at_the_fermi_level_per_eV_per_atom_of_its_element": {"Ca 3d": 0.33, "Hf 5d": 0.41, "Pt 5d": 0.085}}, "ground_state": {"method": "r²SCAN", "program": "our DFT code", "energy_above_hull_meV_per_atom": 50, "magnetic_order": "none"}, "notes_on_the_results": {"notes": ["Within 1.5 eV of the Fermi level the density of states, per eV and atom and averaged over about 0.1 eV, is highest (1.70) at +1.35 eV. Within 1.5 eV of the Fermi level it is lowest (0.30) at −0.10 eV."]}, "run_times": {"this_property": ["Our DFT code, r²SCAN single point with density of states, 2 runs (5 atoms, 9×9×9 k-mesh, 16×16×16 k-mesh for the density of states): 46 to 52 s each on 4 vCPUs (AMD EPYC).", "Of these, the runs added for the analysis of the shells (methods run: r²SCAN) used 3.1 vCPU-minutes.", "Of these, the runs added for the analysis of the Fermi level (methods run: r²SCAN) used 3.5 vCPU-minutes.", "A calculation may also rest on runs that weren't added for it."]}}